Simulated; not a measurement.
{"formula": "TiCoSi", "space_group": "Pnma", "property": "relaxed structure and formation energy", "method": {"name": "r²SCAN", "program": "dft", "known_error": "On magnetic metals in our tests, it missed measured formation enthalpies by 0.08 eV per atom and volumes by 2% on average."}, "notes": ["A learned potential took the relaxation's first steps, and DFT finished it. No distortion of lower symmetry was looked for, except any that an order of spins or orbitals brings, so the crystal may be unstable against one.", "The hull is built from a list of measured and predicted phases of these elements, in the same method. Most of those were relaxed by a learned potential and then loosely by DFT, which in a few left the potential's cell as it was.", "In our tests the cohesive energies of 22 transition metals missed by 0.4 eV per atom on average, and a compound carries its elements' errors in proportion.", "The states at the Fermi level are averaged over about 0.1 eV.", "The formation energy is relative to ω-Ti (lower in r²SCAN than its usual form), ferromagnetic fcc Co (lower in r²SCAN than its usual form) and diamond Si.", "r²SCAN puts the magnetic metals Cr, Fe and Co too low in energy beside many of their compounds, so one that has been made can seem unstable, most of all where that element is among its competing phases. In our tests, the formation energies of CoSb, Co₂P, Zr₂Co, HfCo₂, FeGe, FeSi and Cr₃Si lay about 0.1 to 0.2 eV per atom above measured ones, but those of Pt's alloys with Cr or Fe (CrPt₃, FePt, FePt₃ and Fe₃Pt) lay about as far below.", "r²SCAN can give a metal moments that are too large, or that the real one lacks, and can choose the wrong order."], "values": {"formation_energy_eV_per_atom": -0.762, "energy_above_hull_meV_per_atom": 0, "cohesive_energy_eV_per_atom": 5.46, "band_gap_eV": 0.0, "states_at_fermi_level_per_eV_per_atom": 0.45, "unenhanced_sommerfeld_coefficient_mJ_per_K2_per_mol_of_atoms": 1.05, "density_g_per_cm3": 5.8, "volume_Å3_per_atom": 12.87, "magnetic_order": "ferromagnetic", "kind_of_order_is_decided_in_this_method": true, "net_moment_μB_per_formula_unit": 0.83, "dimensions_of_bonding": 3, "is_polar": false, "nearest_neighbours_Å": {"Co–Si": 2.27, "Ti–Si": 2.61}, "neighbours": {"Ti": "5 Si (2 at 2.61, 2 at 2.63 and 1 at 2.64 Å), 6 Co at 2.66 to 2.92 Å and 4 Ti (2 at 3.13 and 2 at 3.22 Å) [1 more Si at 3.21 Å]", "Co": "4 Si (2 at 2.27, 1 at 2.29 and 1 at 2.33 Å), 6 Ti at 2.66 to 2.92 Å and 2 Co at 2.74 Å", "Si": "4 Co (2 at 2.27, 1 at 2.29 and 1 at 2.33 Å) and 5 Ti (2 at 2.61, 2 at 2.63 and 1 at 2.64 Å)"}, "shortest_distances_of_other_pairs_Å": {"Si–Si": 3.55}, "lowest_mixture_of_other_formulas": [{"formula": "Co2TiSi", "space_group": "Fm-3m", "share_of_atoms": 0.588, "formation_energy_eV_per_atom": -0.685, "structure_is_from": "the Materials Project"}, {"formula": "Ti5Si4", "space_group": "P4_12_12", "share_of_atoms": 0.265, "formation_energy_eV_per_atom": -0.819, "structure_is_from": "the Materials Project"}, {"formula": "Ti4Co4Si7", "space_group": "I4/mmm", "share_of_atoms": 0.147, "formation_energy_eV_per_atom": -0.704, "structure_is_from": "the Materials Project"}], "energy_above_that_mixture_meV_per_atom": -39}, "structure": {"cell": {"a": 6.064, "b": 3.732, "c": 6.822}, "sites": [["Ti", "4c", 0.0109, 0.25, 0.1922], ["Co", "4c", 0.1498, 0.25, 0.5626], ["Si", "4c", 0.276, 0.25, 0.8856]], "relaxed_in": "r²SCAN", "before_relaxation": {"source": "a calculated one from the Materials Project", "space_group": "Pnma", "cell": {"a": 6.099, "b": 3.69, "c": 6.824}, "sites": [["Ti", "4c", 0.0131, 0.25, 0.1935], ["Co", "4c", 0.1439, 0.25, 0.5672], ["Si", "4c", 0.2735, 0.25, 0.8886]]}}, "notes_on_the_results": {"notes": ["Learned potentials relaxed some other structures of this formula and put them higher, and DFT didn't calculate them, so one may still be lower. The nearest are in space groups P-62m and Ima2, and are estimated to lie about 40 and 40 meV per atom higher.", "The relaxed crystal is itself among the listed phases, one from the Materials Project, and the Materials Project or the COD lists a sample in its space group."]}, "run_times": {"relaxation_and_ground_state": ["r²SCAN single point, 3 runs (12 atoms): from 12 s (320 k-points, light settings) to 41 s (60 k-points, spin-polarised) on 4 vCPUs (AMD EPYC), summing to 92 s.", "r²SCAN single point, 19 runs (spin-polarised): from 14 s (12 atoms, 320 k-points, light settings) to 3.5 min (24 atoms, 180 k-points, light settings) on 16 vCPUs, summing to 21 min.", "r²SCAN relaxation, 9 runs: from 49 s (12 atoms, 240 k-points, spin-polarised, 7 steps) to 9.2 min (24 atoms, 126 k-points, spin-polarised, 8 steps) on 16 vCPUs (AMD EPYC), summing to 36 min.", "r²SCAN single point with band energies (12 atoms, 588 k-points, bands at 255 k-points, spin-polarised): 92 s on 16 vCPUs (AMD EPYC).", "Together these used 16 vCPU-hours."]}}